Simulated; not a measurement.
{"formula": "Mg3IrSi3", "space_group": "C2/m", "property": "optical response and colour of a metal", "method": {"name": "r²SCAN", "program": "dft", "known_error": "In our tests on 21 metals, its reflectance near 633 nm missed the measured one by 4 percentage points in the median, but by 19 to 28 in copper, TiN and AuAl₂, and in an earlier test by 38 in VN."}, "notes": ["The spectrum is that of independent particles, without local fields or spin–orbit coupling. The free electrons' damping isn't calculated, but taken as 0.1 eV. The transitions between bands are smeared by 0.1 eV, and their lifetimes, which would smooth peaks and dips, are left out.", "A reflectance is a flat surface's at normal incidence, and the colour is that of its mirror reflection in daylight. They and ε are means over polarisations. The film is free-standing and has that mean ε, and the sunlight is AM1.5G. The sphere is far smaller than the wavelength, and a value for a range is a mean over photon energy. The dip is the lowest clear local minimum from 390 to 750 nm, and its place is only rough.", "The lowest plasmon is taken as the first energy at which ε₁ rises through zero with an ε₂ under 2, or under 5 if that zero is sharp. The strongest peak of energy loss can lie far higher. Over 8 eV ε₁ often grazes zero, so the plasmon can be many eV wide, and another zero could have counted. Its energy hasn't been tested against measurement."], "structure": {"cell": {"a": 9.593, "b": 4.049, "c": 13.198, "beta": 108.74}, "sites": [["Mg", "4i", 0.0259, 0, 0.3786], ["Mg", "4i", 0.1045, 0, 0.9153], ["Mg", "4i", 0.2509, 0, 0.2388], ["Ir", "4i", 0.2557, 0, 0.6091], ["Si", "4i", 0.3667, 0, 0.4645], ["Si", "4i", 0.3923, 0, 0.9251], ["Si", "4i", 0.4635, 0, 0.7686]], "relaxed_in": "r²SCAN", "starting_structure": "a calculated one from the Alexandria database"}, "values": {"unscreened_plasma_energy_of_free_electrons_eV": 4.07, "least_unscreened_plasma_energy_over_polarisations_eV": 3.02, "polarisation_of_plasmon_and_onset": "in the direction in which the crystal conducts best", "lowest_plasmon_eV": 17.1, "interband_onset_eV": null, "reflectance_percent": {"450 nm": 50, "550 nm": 48, "633 nm": 49, "650 nm": 49}, "permittivity_at_633_nm": {"ε1": 5.0, "ε2": 18}, "dip_in_reflectance": {"wavelength_nm": 560, "reflectance_percent": 48}, "interband_ε2": {"0.5 eV": 39, "0.75 eV": 31, "1 eV": 24, "1.25 eV": 19, "1.5 eV": 18, "2 eV": 18, "3 eV": 18, "5 eV": 8.4}, "colour_CIELAB": {"L*": 75, "a*": 0, "b*": -2, "C*": 2}, "sunlight_absorbed_by_an_opaque_piece_percent": 46, "daylight_through_a_10_nm_film_percent": 25, "width_of_hyperbolic_range_eV": 0.0, "absorption_of_a_small_sphere_in_water_um2_per_um3": {"400 to 700 nm": 13, "700 to 1350 nm": 6.3}, "mean_interband_ε2_from_800_to_2500_nm": 25}, "ground_state": {"method": "r²SCAN", "program": "dft", "energy_above_hull_meV_per_atom": 48, "magnetic_order": "none"}, "notes_on_the_results": {"notes": ["The free electrons' plasma energy is 4.07 eV (5.5 along b, 3.2 at 53° from c and 3.0 at 34° from a). The plasmon is given for light polarised in the direction in which the crystal conducts best. That polarisation's ε₁ first rises through zero at 2.35 eV, but with an ε₂ of 13 that is too damped to count as a plasmon. The lowest zero that is sharp, or has little loss, is the plasmon at 17.10 eV.", "For light polarised in the direction in which the crystal conducts best, the ε₂ of the transitions between bands is already over 1 at 0.3 eV, the lowest energy that is looked at, so no onset is given. A clear window, in which it stays under 1 just above the plasmon, is looked for only where the plasmon lies under 5 eV.", "At 633 nm, by axis, ε is −1.7 + 16i along b, 7.3 + 14i nearly perpendicular to the bc plane and 9.3 + 25i at 3° from c. Depending on the polarisation, the reflectance runs from 40 to 55%, a contrast of 15 points.", "The absorption of a small sphere of it in water has no strong, clear peak between 0.5 and 5 eV, but rises to 63 μm² per μm³ by 5 eV. The sphere's plasmon needs ε₁ near −3.5 and a small ε₂.", "From 0.76 eV to 2.35 eV, ε₁ is negative for one polarisation and positive for another, and that is the widest of several such stretches. But to count as hyperbolic it has to be larger in size than ε₂ in both, and no such range is 0.05 eV wide. Within that stretch it comes nearest at 1.26 eV, where ε is −11 + 19i along b and 11 + 18i at 21° from c."]}, "run_times": {"this_property": ["r²SCAN single point with independent-particle optics (14 atoms, 288 k-points, 144-point k-mesh for the optics, 143 bands, k·p interpolation between the k-points): 44 s on 16 vCPUs (AMD EPYC)."]}}